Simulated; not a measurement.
{"formula": "Ag4Au3In", "space_group": "C2/m", "property": "electric field gradients and quadrupole couplings", "method": {"name": "r²SCAN", "program": "dft", "known_error": "These runs use's own PAW data, which differ from the ground state's."}, "notes": ["The gradients are for atoms at rest. Vzz is the tensor's principal value of largest size. A coupling is the size of eQVzz/h, for the isotope's tabulated quadrupole moment Q (Stone, IAEA, INDC(NDS)-0833, 2021). A site's number counts its element's sites in the structure's order.", "Spin–orbit coupling is left out, which can move the gradients at and beside Au and In. In our tests it moved some heavy elements' by next to nothing, and Bi's in Bi₂Se₃ by over half."], "caution": "Some of these results are doubtful; see the notes after them.", "structure": {"cell": {"a": 19.161, "b": 3.024, "c": 4.957, "beta": 92.89}, "sites": [["Ag", "4i", 0.1273, 0, 0.3768], ["Ag", "4i", 0.3733, 0, 0.1221], ["Au", "2a", 0, 0, 0], ["Au", "4i", 0.2498, 0, 0.7503], ["In", "2d", 0, 0.5, 0.5]], "relaxed_in": "r²SCAN", "starting_structure": "a calculated one from the Alexandria database"}, "values": {"sites": {"Ag1": {"Vzz_1e21_V_per_m2": -1.99, "asymmetry": 0.36}, "Ag2": {"Vzz_1e21_V_per_m2": -2.29, "asymmetry": 0.29}, "Au1": {"Vzz_1e21_V_per_m2": 4.3, "asymmetry": 0.14, "Vzz_axis": "at 33° to its shortest bond (to In)", "isotope": "197Au", "quadrupole_coupling_size_MHz": 56.8, "highest_NQR_line_MHz": 28.5}, "Au2": {"Vzz_1e21_V_per_m2": 5.56, "asymmetry": 0.54, "Vzz_axis": "along a", "isotope": "197Au", "quadrupole_coupling_size_MHz": 73.6, "highest_NQR_line_MHz": 38.5}, "In": {"Vzz_1e21_V_per_m2": -2.2, "asymmetry": 0.63, "isotope": "115In", "quadrupole_coupling_size_MHz": 41.1, "highest_NQR_line_MHz": 6.63}}}, "ground_state": {"method": "r²SCAN", "program": "dft", "energy_above_hull_meV_per_atom": 54, "magnetic_order": "none"}, "notes_on_the_results": {"notes": ["At Au1, a coarser mesh of k-points changes the gradient by 6%.", "By Löwdin's projections in the DFT code, Au1's d orbitals hold 9.73 electrons, and dxy + dx²−y² − (dxz + dyz)/2 − dz² is +0.05, with z along the axis of Vzz; Au2's d orbitals hold 9.79 electrons, and dxy + dx²−y² − (dxz + dyz)/2 − dz² is −0.01, with z along the axis of Vzz. These counts move charge from anions to cations, so they compare only between sites with like neighbours, and to about 0.03 electron. A positive imbalance makes Vzz more positive, but uneven p orbitals, which aren't counted, often outweigh it.", "The gradient at Au1 and Au2 is less sure than the known error says. Those of linear gold(I) were 11 to 38% too small, and those of square-planar gold(III) up to 1.9 mm/s off, most of all where the measured one is near zero.", "At Ag1, Ag2 and In, a coarser mesh of k-points may change the gradient by up to a quarter, or by 0.04 × 10²¹ V/m² where it is small."]}, "run_times": {"this_property": ["r²SCAN single point with electric field gradients (8 atoms, 3,136 k-points): 85 s on 16 vCPUs (Intel Xeon).", "r²SCAN single point with electric field gradients on a coarser k-mesh as a check (8 atoms, 1,620 k-points): 52 s on 16 vCPUs (Intel Xeon).", "r²SCAN single point (8 atoms, 640 k-points): 19 s on 16 vCPUs (Intel Xeon).", "Together these used 42 vCPU-minutes."]}}